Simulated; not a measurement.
{"formula": "La2Ir3AuGa4", "space_group": "P-4m2", "property": "relaxed structure and formation energy", "method": {"name": "r²SCAN", "program": "dft", "known_error": "On alloys and other crystals with few anions or none in our tests, it missed measured formation enthalpies by 0.05 eV per atom and volumes by 1.5% on average. Its competing phases and elements may have used any of our builds. Put on one zero, their energies agreed within 0.13 meV per atom in nine of ten, but about one magnetic run in fifty ended in another state."}, "notes": ["A learned potential took the relaxation's first steps, and DFT finished it. No distortion of lower symmetry was looked for, except any that an order of spins or orbitals brings, so the crystal may be unstable against one.", "The values with spin–orbit coupling rest on a further run, with no atom moved. All the others leave it out.", "The hull is built from a list of measured and predicted phases of these elements, in the same method. Most of those were relaxed by a learned potential and then loosely by DFT, which in a few left the potential's cell as it was.", "In our tests the cohesive energies of 22 transition metals missed by 0.4 eV per atom on average, and a compound carries its elements' errors in proportion.", "The states at the Fermi level are averaged over about 0.1 eV.", "A label such as Ir1 counts that element's sites, in the structure's order.", "The formation energy is relative to double hcp La, fcc Ir, fcc Au and α-Ga.", "Our list of phases has no other structure of this formula, so none was compared."], "structure": {"cell": {"a": 4.246, "c": 10.695}, "sites": [["La", "2g", 0, 0.5, 0.2573], ["Ir", "1a", 0, 0, 0], ["Ir", "2g", 0, 0.5, 0.6314], ["Au", "1b", 0.5, 0.5, 0], ["Ga", "1c", 0.5, 0.5, 0.5], ["Ga", "1d", 0, 0, 0.5], ["Ga", "2g", 0, 0.5, 0.866]], "relaxed_in": "r²SCAN", "before_relaxation": {"source": "a calculated one from the Alexandria database", "space_group": "P-4m2", "cell": {"a": 4.283, "c": 10.739}, "sites": [["La", "2g", 0, 0.5, 0.2565], ["Ir", "1a", 0, 0, 0], ["Ir", "2g", 0, 0.5, 0.6312], ["Au", "1b", 0.5, 0.5, 0], ["Ga", "1c", 0.5, 0.5, 0.5], ["Ga", "1d", 0, 0, 0.5], ["Ga", "2g", 0, 0.5, 0.8653]]}}, "values": {"formation_energy_eV_per_atom": -0.754, "energy_above_hull_meV_per_atom": 56, "cohesive_energy_eV_per_atom": 5.16, "band_gap_eV": 0.0, "states_at_fermi_level_per_eV_per_atom": 0.69, "unenhanced_sommerfeld_coefficient_mJ_per_K2_per_mol_of_atoms": 1.62, "density_g_per_cm3": 11.46, "volume_Å3_per_atom": 19.28, "magnetic_order": "none", "formation_energy_with_spin_orbit_eV_per_atom": -0.754, "band_gap_with_spin_orbit_eV": 0.0, "states_at_fermi_level_with_spin_orbit_per_eV_per_atom": 0.67, "dimensions_of_bonding": 3, "is_polar": false, "nearest_neighbours_Å": {"Ir–Ga": 2.51, "Au–Ga": 2.56, "La–Ir": 3.23}, "neighbours": {"La": "6 Ir (4 at 3.23 and 2 at 3.48 Å), 8 Ga (4 at 3.28 and 4 at 3.35 Å) and 2 Au at 3.48 Å", "Ir1": "4 Ga at 2.56 Å, 4 Au at 3.00 Å and 4 La at 3.48 Å [distorted cuboctahedron]", "Ir2": "5 Ga (1 at 2.51 and 4 at 2.55 Å) and 4 La at 3.23 Å", "Au": "4 Ga at 2.56 Å, 4 Ir at 3.00 Å and 4 La at 3.48 Å [distorted cuboctahedron]", "Ga1 and Ga2": "4 Ir at 2.55 Å, 4 Ga at 3.00 Å and 4 La at 3.35 Å [distorted cuboctahedron]", "Ga3": "3 Ir (1 at 2.51 and 2 at 2.56 Å), 2 Au at 2.56 Å and 4 La at 3.28 Å"}, "lowest_mixture_of_other_formulas": [{"formula": "La2Ir3Ga5", "space_group": "Ibam", "share_of_atoms": 0.458, "formation_energy_eV_per_atom": -0.831, "structure_is_from": "Alexandria"}, {"formula": "LaIr2Ga2", "space_group": "P4/nmm", "share_of_atoms": 0.375, "formation_energy_eV_per_atom": -0.823, "structure_is_from": "OQMD"}, {"formula": "LaAu3", "space_group": "P2_1/m", "share_of_atoms": 0.133, "formation_energy_eV_per_atom": -0.774, "structure_is_from": "our own calculations"}, {"formula": "Ir3Ga5", "space_group": "P-4n2", "share_of_atoms": 0.033, "formation_energy_eV_per_atom": -0.517, "structure_is_from": "the Materials Project"}], "energy_above_that_mixture_meV_per_atom": 56}, "notes_on_the_results": {"notes": ["No lower state came from starting with parallel or opposed spins. The first, coarse run had moments, which died in the relaxation."]}, "run_times": {"relaxation_and_ground_state": ["The learned potential PET-MAD, first guess at the structure, which DFT may not use (10 atoms): 15 s on 4 vCPUs (AMD EPYC).", "r²SCAN single point, 8 runs (10 atoms): from 15 s (196 k-points, light settings) to 34 s (432 k-points) on 4 vCPUs (AMD EPYC), summing to 3.2 min.", "r²SCAN single point, 3 runs (20 atoms, spin-polarised, light settings): from 21 s (100 k-points) to 32 s (128 k-points) on 16 vCPUs (AMD EPYC), summing to 76 s.", "r²SCAN relaxation, 2 runs (10 atoms, 196 k-points, spin-polarised, 5 steps): 16 to 26 s each on 16 vCPUs (AMD EPYC).", "r²SCAN single point with band energies (10 atoms, 256 k-points, bands at 115 k-points): 11 s on 16 vCPUs (AMD EPYC).", "r²SCAN single point with density of states (10 atoms, 147 k-points, 1,176-point k-mesh for the density of states): 16 s on 16 vCPUs (AMD EPYC).", "r²SCAN+SOC single point with density of states (10 atoms, 147 k-points, 1,176-point k-mesh for the density of states): 41 s on 16 vCPUs (AMD EPYC).", "Together these used 63 vCPU-minutes."]}}